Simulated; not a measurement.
{"formula": "Ba2TiNbO6", "space_group": "Fm-3m", "property": "magnetic ground state among collinear orders", "method": {"name": "r²SCAN", "program": "dft", "known_error": "On oxides and halides that come out as metals without a U in our tests, it told rightly whether a magnet has a net moment or is an antiferromagnet in 25 of 44, and gave moments to 32 of 38 that have no magnetic order. Its competing phases and elements may have used any of our builds. Put on one zero, their energies agreed within 0.13 meV per atom in nine of ten, but about one magnetic run in fifty ended in another state."}, "values": {"magnetic_order": "none", "kind_of_order_is_decided_in_this_method": true, "net_moment_μB_per_formula_unit": 0.0}, "structure": {"cell": {"a": 8.097}, "sites": [["Ba", "8c", 0.25, 0.25, 0.25], ["Ti", "4a", 0, 0, 0], ["Nb", "4b", 0.5, 0.5, 0.5], ["O", "24e", 0.2493, 0, 0]], "relaxed_in": "r²SCAN", "starting_structure": "a calculated one from the Alexandria database"}, "ground_state": {"method": "r²SCAN", "program": "dft", "energy_above_hull_meV_per_atom": 0}, "notes_on_the_results": {"notes": ["In r²SCAN+U the crystal comes out ferromagnetic instead.", "No lower state came from starting with parallel or opposed spins. The first, coarse run had moments, which died in the relaxation."]}}